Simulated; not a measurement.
{"material": "amorphous Si₆₉Y₂₆Al₅ oxynitride with 40% N", "family": "silicate glasses and oxynitrides", "design": {"base": "Si", "second": "Y", "second_percent": 26, "third": "Al", "third_percent": 5, "fourth": null, "fourth_percent": 0, "nitrogen": 40}, "nominal_atomic_percent": {"Al": 1.97, "N": 24.24, "O": 36.35, "Si": 27.19, "Y": 10.25}, "method": "One cell of this glass, which learned potentials quenched from the melt and DFT then relaxed. One cell's values scatter about the glass's. Springs kept the hot anions from pairing. So fast a quench leaves more disorder than a real glass has, and the composition may really crystallise or unmix. VASP then calculated the cells in r²SCAN+rVV10 at one k-point, without spin. A cell counts as relaxed if no force is over 0.15 eV/Å. A learned potential proposes how the ions follow a strain or a field, and directions in which it slides are pinned. That can leave one cell's modulus a fifth too high. The moduli are Voigt's averages, an upper bound. Neighbours are counted within 1.32 times the cation's usual distance to its three nearest anions, and their means are over the cations. The mean bond length averages each kind of bond's median. The formation energy is from the elements' crystals and molecules, whose runs had their own cutoff and k-meshes, with no correction. The electrons' responses are plain r²SCAN's. The spectrum is of independent electrons on a finer mesh, with the empty bands raised by HSE06's shift. Tauc's line is fitted where α is 30,000 to 200,000 per cm, and no gap is given where it ends well below the cells' lowest transitions. The index is at 633 nm, from ε∞ in a finite field, with that spectrum's dispersion.", "check_against_measurements": {"summary": "Against measurements on dense films and bulk glasses of oxides and oxynitrides, this method's mean error, and its root-mean-square error in a change, were: density 1% low and 5% (45 cases); Young's modulus 18% low and 21% (29 cases); index 1% high and 3% (34 cases); dielectric constant κ 3% low and 37% (76 cases); Tauc gap 13% low and 23% (31 cases, and 1 with no value). Over amorphous materials of all sorts, they were 1% high and 2% for 50 bond lengths, and 1% high and 13% for 53 coordination numbers. No formation energy or thermal conductivity was compared.", "properties": {"density": {"bar": "met", "least_change_taken_as_resolved": "12%"}, "Young's modulus": {"bar": "missed, with an error in a change of 21% (23% among films), against a bar of 11% and 64% for predicting no change", "least_change_taken_as_resolved": "26%"}, "refractive index": {"bar": "missed, with an error in a change of 4.1% among films, against a bar of 3.5% and 19% for predicting no change", "least_change_taken_as_resolved": "7%"}, "dielectric constant κ": {"bar": "missed, with an error in a change of 37% (45% among films), against a bar of 15% and 90% for predicting no change", "least_change_taken_as_resolved": "57%"}, "Tauc gap": {"bar": "missed, with an error in a change of 23%, against a bar of 9% and 39% for predicting no change", "least_change_taken_as_resolved": "26%"}, "mean bond length": {"bar": "missed, with an error in a change of 2.7% among films, against a bar of 2% and 22% for predicting no change", "least_change_taken_as_resolved": "4%"}, "mean coordination number": {"bar": "missed, with an error in a change of 13% (15% among films), against a bar of 10% and 69% for predicting no change", "least_change_taken_as_resolved": "17%"}}}, "atoms_in_the_cell": {"Al": 2, "N": 24, "O": 36, "Si": 27, "Y": 10}, "density_g_per_cm3": 3.333, "youngs_modulus_gpa": 125.943, "mean_coordination": 4.744, "mean_bond_length_angstrom": 1.949, "formation_energy_ev_per_atom": -2.41, "static_dielectric_constant": 9.381, "refractive_index": 1.824, "tauc_gap_ev": 4.67, "bulk_modulus_gpa": 83.725, "shear_modulus_gpa": 50.406, "electronic_dielectric_constant": 3.242, "hse06_gap_between_levels_at_gamma_ev": 4.329, "failures": [], "structure_from_the_learned_potential": {"cubic_cell_side_angstrom": 10.967, "positions_angstrom": {"Al": [[2.868, 5.55, 10.924], [9.639, 1.694, 9.443]], "N": [[6.652, 2.196, 1.833], [9.597, 10.118, 3.307], [9.921, 5.927, 0.455], [2.492, 2.867, 3.143], [10.716, 8.798, 7.131], [10.882, 3.435, 1.667], [1.37, 4.355, 7.84], [8.671, 9.286, 9.014], [4.795, 9.145, 5.966], [4.001, 10.267, 10.837], [5.759, 9.86, 2.163], [10.659, 8.25, 10.034], [1.025, 9.44, 4.716], [10.377, 0.634, 5.367], [7.984, 5.337, 5.928], [1.506, 10.912, 7.215], [7.908, 8.095, 2.103], [2.081, 3.994, 10.679], [5.315, 7.358, 3.48], [3.447, 4.102, 5.638], [10.823, 7.986, 1.984], [1.722, 6.894, 0.44], [7.356, 10.451, 6.673], [9.579, 5.016, 3.306]], "O": [[2.519, 2.009, 8.836], [9.403, 7.409, 5.207], [8.214, 0.966, 8.535], [7.055, 3.902, 4.094], [9.361, 3.316, 5.341], [8.268, 4.2, 0.95], [3.773, 6.187, 1.474], [6.176, 10.308, 9.17], [0.176, 2.726, 9.921], [4.718, 6.93, 7.548], [6.219, 5.647, 1.474], [2.441, 8.266, 6.545], [7.204, 7.879, 6.605], [8.596, 1.733, 0.052], [1.74, 1.552, 0.797], [3.437, 0.28, 2.428], [3.787, 9.22, 8.561], [0.904, 0.826, 3.097], [0.752, 4.87, 5.333], [7.067, 9.208, 4.407], [8.593, 3.698, 8.661], [4.613, 4.781, 3.491], [3.216, 8.81, 1.981], [9.21, 9.932, 0.767], [7.425, 1.31, 4.176], [6.536, 3.266, 10.193], [2.225, 6.995, 3.373], [5.013, 2.413, 4.171], [9.282, 6.717, 7.843], [6.628, 5.638, 9.061], [1.295, 2.454, 5.904], [4.048, 5.676, 9.695], [10.359, 1.97, 7.622], [5.574, 7.886, 9.938], [10.651, 0.131, 9.844], [6.272, 3.534, 7.411]], "Si": [[8.43, 6.841, 6.372], [0.092, 10.709, 4.005], [0.052, 7.206, 0.458], [7.581, 10.445, 8.37], [8.523, 4.522, 4.533], [1.146, 9.421, 6.469], [4.939, 9.449, 9.746], [2.282, 1.41, 2.36], [9.43, 8.883, 2.131], [3.737, 3.473, 4.061], [1.895, 4.018, 6.251], [2.568, 7.313, 1.812], [6.987, 3.958, 8.796], [7.468, 2.834, 0.515], [1.716, 3.356, 9.137], [0.491, 1.174, 6.62], [6.438, 9.224, 5.923], [3.952, 8.386, 7.17], [9.737, 4.666, 1.581], [6.476, 8.505, 2.957], [5.217, 6.513, 9.086], [9.934, 8.174, 8.433], [0.935, 2.993, 0.456], [6.487, 2.454, 3.471], [9.816, 9.756, 10.243], [5.087, 6.0, 2.515], [4.23, 10.107, 1.511]], "Y": [[10.107, 4.398, 7.292], [2.091, 0.089, 9.468], [0.118, 6.781, 3.963], [7.719, 6.51, 0.349], [9.189, 9.555, 5.502], [0.194, 3.064, 3.888], [7.698, 0.215, 2.094], [3.32, 8.763, 4.255], [8.229, 1.649, 6.324], [5.588, 4.91, 5.835]]}}, "structure_relaxed_by_dft": {"cubic_cell_side_angstrom": 10.92, "positions_angstrom": {"Al": [[2.878, 5.513, 10.886], [9.579, 1.722, 9.404]], "N": [[6.562, 2.183, 1.826], [9.564, 10.084, 3.288], [9.915, 5.871, 0.446], [2.486, 2.859, 3.124], [10.66, 8.751, 7.096], [10.786, 3.336, 1.685], [1.385, 4.384, 7.844], [8.62, 9.264, 8.96], [4.752, 9.12, 5.935], [3.968, 10.216, 10.783], [5.772, 9.788, 2.117], [10.594, 8.214, 9.995], [1.025, 9.384, 4.694], [10.365, 0.675, 5.31], [7.929, 5.344, 5.895], [1.498, 10.863, 7.188], [7.908, 8.006, 2.112], [2.069, 3.966, 10.687], [5.33, 7.294, 3.487], [3.437, 4.136, 5.618], [10.814, 7.96, 1.964], [1.741, 6.878, 0.403], [7.281, 10.467, 6.638], [9.544, 5.008, 3.289]], "O": [[2.527, 2.027, 8.79], [9.344, 7.419, 5.177], [8.148, 0.987, 8.519], [7.035, 3.886, 4.071], [9.321, 3.328, 5.352], [8.212, 4.179, 0.937], [3.754, 6.14, 1.479], [6.12, 10.257, 9.126], [0.171, 2.725, 9.885], [4.691, 6.865, 7.467], [6.191, 5.642, 1.409], [2.41, 8.194, 6.51], [7.173, 7.898, 6.605], [8.528, 1.715, 0.069], [1.752, 1.514, 0.781], [3.463, 0.27, 2.44], [3.75, 9.119, 8.531], [0.935, 0.794, 3.067], [0.743, 4.881, 5.338], [7.035, 9.194, 4.376], [8.574, 3.645, 8.659], [4.63, 4.728, 3.46], [3.227, 8.766, 1.968], [9.15, 9.877, 0.763], [7.402, 1.308, 4.168], [6.464, 3.221, 10.123], [2.229, 6.964, 3.364], [4.994, 2.399, 4.227], [9.214, 6.691, 7.827], [6.585, 5.554, 8.917], [1.317, 2.472, 5.919], [4.033, 5.613, 9.632], [10.309, 1.973, 7.601], [5.572, 7.815, 9.865], [10.589, 0.153, 9.806], [6.344, 3.399, 7.298]], "Si": [[8.379, 6.841, 6.347], [0.106, 10.661, 3.985], [0.073, 7.17, 0.446], [7.522, 10.419, 8.329], [8.497, 4.523, 4.519], [1.136, 9.371, 6.445], [4.903, 9.377, 9.703], [2.3, 1.394, 2.346], [9.405, 8.834, 2.129], [3.715, 3.457, 4.061], [1.899, 4.043, 6.259], [2.554, 7.282, 1.797], [6.958, 3.885, 8.727], [7.391, 2.821, 0.514], [1.722, 3.366, 9.129], [0.487, 1.184, 6.599], [6.393, 9.222, 5.89], [3.919, 8.325, 7.122], [9.691, 4.619, 1.577], [6.476, 8.445, 2.944], [5.193, 6.448, 9.005], [9.879, 8.145, 8.401], [0.919, 2.957, 0.479], [6.443, 2.436, 3.468], [9.761, 9.728, 10.194], [5.083, 5.963, 2.491], [4.24, 10.056, 1.496]], "Y": [[10.093, 4.41, 7.305], [2.082, 0.118, 9.432], [0.134, 6.772, 3.987], [7.715, 6.502, 0.328], [9.127, 9.578, 5.485], [0.185, 3.011, 3.914], [7.689, 0.236, 2.075], [3.291, 8.77, 4.227], [8.056, 1.758, 6.353], [5.579, 4.903, 5.747]]}}, "run_times": ["melt and quench on the learned potential PET-MAD-S 1.6 (with VASP's single points, to correct its pressure), 6 runs (99 to 104 atoms): 3,087 to 15,024 s each on 4 vCPUs (AMD EPYC, Intel Xeon).", "r²SCAN+rVV10 relaxation in VASP, 6 runs (99 to 104 atoms): 225 to 2,079 s each on 16 vCPUs (AMD EPYC, Intel Xeon).", "r²SCAN response to a field in VASP, 4 runs (99 atoms): 651 to 1,772 s each on 16 vCPUs (AMD EPYC).", "r²SCAN+rVV10 force constants in VASP, 4 runs (99 atoms): 480 to 721 s each on 16 vCPUs (AMD EPYC).", "r²SCAN+rVV10 elastic constants in VASP, 6 runs (99 to 104 atoms): 712 to 1,009 s each on 16 vCPUs (AMD EPYC).", "HSE06 levels in VASP, 4 runs (99 atoms): 113 to 203 s each on 16 vCPUs (AMD EPYC, Intel Xeon).", "r²SCAN optical spectrum in VASP, 4 runs (99 atoms): 406 to 826 s each on 16 vCPUs (AMD EPYC, Intel Xeon)."]}